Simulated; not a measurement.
{"formula": "Y2GaBi", "space_group": "Cmcm", "property": "relaxed structure and formation energy", "method": {"name": "r²SCAN+rVV10", "program": "dft"}, "notes": ["A learned potential took the relaxation's first steps, and DFT finished it. No distortion of lower symmetry was looked for, except any that an order of spins or orbitals brings, so the crystal may be unstable against one.", "The hull is built from a list of measured and predicted phases of these elements, in the same method. Most of those were relaxed by a learned potential and then loosely by DFT, which in a few left the potential's cell as it was.", "In our tests the cohesive energies of 22 transition metals missed by 0.4 eV per atom on average, and a compound carries its elements' errors in proportion.", "Without spin–orbit coupling, which lowers free atoms of Tl, Pb, Bi and Po, the cohesive energy is too high.", "The states at the Fermi level are averaged over about 0.1 eV.", "A label such as Y1 counts that element's sites, in the structure's order.", "Our list of phases has no other structure of this formula, so none was compared."], "structure": {"cell": {"a": 4.437, "b": 23.373, "c": 4.257}, "sites": [["Y", "4c", 0, 0.0587, 0.25], ["Y", "4c", 0, 0.3252, 0.25], ["Ga", "4c", 0, 0.4644, 0.25], ["Bi", "4c", 0, 0.1893, 0.25]], "relaxed_in": "r²SCAN+rVV10", "before_relaxation": {"source": "a calculated one from the Alexandria database", "space_group": "Cmcm", "cell": {"a": 4.46, "b": 23.526, "c": 4.288}, "sites": [["Y", "4c", 0, 0.0593, 0.25], ["Y", "4c", 0, 0.3271, 0.25], ["Ga", "4c", 0, 0.4642, 0.25], ["Bi", "4c", 0, 0.1909, 0.25]]}}, "values": {"formation_energy_eV_per_atom": -0.895, "energy_above_hull_meV_per_atom": 62, "cohesive_energy_eV_per_atom": 4.46, "band_gap_eV": 0.0, "states_at_fermi_level_per_eV_per_atom": 0.35, "unenhanced_sommerfeld_coefficient_mJ_per_K2_per_mol_of_atoms": 0.81, "density_g_per_cm3": 6.87, "volume_Å3_per_atom": 27.59, "magnetic_order": "none", "formation_energy_with_spin_orbit_eV_per_atom": -0.89, "band_gap_with_spin_orbit_eV": 0.0, "states_at_fermi_level_with_spin_orbit_per_eV_per_atom": 0.35, "dimensions_of_bonding": 3, "is_polar": false, "nearest_neighbours_Å": {"Ga–Ga": 2.7, "Y–Bi": 3.05}, "neighbours": {"Y1": "1 Bi at 3.05 Å, 6 Ga (4 at 3.12 and 2 at 3.13 Å) and 2 Y at 3.47 Å", "Y2": "5 Bi (4 at 3.09 and 1 at 3.17 Å) and 1 Ga at 3.26 Å", "Ga": "2 Ga at 2.70 Å (104° apart) and 7 Y (4 at 3.12, 2 at 3.13 and 1 at 3.26 Å)", "Bi": "6 Y (1 at 3.05, 4 at 3.09 and 1 at 3.17 Å) [octahedron, angles 84 to 96°]"}, "lowest_mixture_of_other_formulas": [{"formula": "YBi", "space_group": "Fm-3m", "share_of_atoms": 0.5, "formation_energy_eV_per_atom": -1.141, "structure_is_from": "the Materials Project"}, {"formula": "YGa", "space_group": "Cmcm", "share_of_atoms": 0.5, "formation_energy_eV_per_atom": -0.773, "structure_is_from": "the Materials Project"}], "energy_above_that_mixture_meV_per_atom": 62}, "notes_on_the_results": {"notes": ["The values with spin–orbit coupling rest on a further run, with no atom moved. All the others leave it out. The coupling's change in the states at the Fermi level is only rough, above all near a band's edge, since its tetrahedra aren't corrected for the bands' curvature.", "The formation energy is relative to hcp Y (ferromagnetic in r²SCAN+rVV10, unlike the real metal; the moments lower that metal by about 40 meV per Y atom), α-Ga and rhombohedral Bi.", "No lower state came from starting with parallel or opposed spins."], "on_the_method": {"known_error": "On compounds with a large volume per atom in our tests, it missed measured formation enthalpies by 0.06 eV per atom and volumes by 1.7% on average. Its competing phases and elements may have used any of our builds. Put on one zero, their energies agreed within 0.13 meV per atom in nine of ten, but about one magnetic run in fifty ended in another state."}}, "run_times": {"relaxation_and_ground_state": ["The learned potential PET-MAD, first guess at the structure, which DFT may not use (8 atoms): 13 s on 4 vCPUs (AMD EPYC).", "r²SCAN+rVV10 single point, 7 runs (8 atoms): from 10 s (144 k-points, light settings) to 23 s (144 k-points, spin-polarised, light settings) on 4 vCPUs (AMD EPYC), summing to 1.8 min.", "r²SCAN+rVV10 single point, 5 runs: from 11 s (8 atoms, 480 k-points) to 16 s (16 atoms, 72 k-points, spin-polarised, light settings) on 16 vCPUs (AMD EPYC), summing to 70 s.", "r²SCAN+rVV10 relaxation (8 atoms, 243 k-points, 6 steps): 12 s on 16 vCPUs (AMD EPYC).", "r²SCAN+rVV10 single point with band energies (8 atoms, 243 k-points, bands at 177 k-points): 10 s on 16 vCPUs (AMD EPYC).", "r²SCAN+rVV10 single point with density of states (8 atoms, 100 k-points, 800-point k-mesh for the density of states): 10 s on 16 vCPUs (AMD EPYC).", "r²SCAN+rVV10+SOC single point with density of states (8 atoms, 100 k-points, 800-point k-mesh for the density of states): 21 s on 16 vCPUs (AMD EPYC).", "Together these used 41 vCPU-minutes."]}}